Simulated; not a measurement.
{"formula": "MgAtBr", "space_group": "C2/m", "property": "spin–orbit splittings at the band edges", "method": {"name": "r²SCAN with spin–orbit coupling", "program": "dft", "known_error": "In our tests on 11 semiconductors with no atom heavier than tellurium, r²SCAN's split-off energies were typically 5% under the measured ones (in Carrier and Wei, arXiv:cond-mat/0403409), while its gaps are usually too narrow, and its spin splittings have had only one test against measurement (Sakano et al., arXiv:1205.3005)."}, "notes": ["The bands, and so the gap, were made self-consistent with spin–orbit coupling, with no atom moved.", "The crystal has an inversion, which with time reversal keeps every level twofold, so no band's spins are split.", "The remaining notes are on the crystal's structure and ground state.", "Nearly all the compounds of At from which the hull is built are copies of like elements' compounds, so a missing competing phase is likelier than usual.", "Spin–orbit coupling, left out unless a result names it, is strong in At. In our r²SCAN tests it raised four astatides' formation energies by 0.2 eV per At atom, lowered KAtF₄'s by as much, and narrowed the astatides' gaps by up to 0.9 eV.", "The gap in r²SCAN+rVV10 is typically 20 to 30% too narrow, by our tests.", "With spin–orbit coupling a gap in r²SCAN+rVV10 is usually too narrow, so it needn't be nearer the real one than the gap without."], "values": {"r²SCAN_gap_without_the_coupling_eV": 3.31, "r²SCAN_gap_with_the_coupling_eV": 2.67, "valence_top_at": "Γ", "conduction_bottom_at": "Γ", "valence_spin_splitting_meV": 0, "valence_spin_splitting_coefficient_α_eV_Å": 0, "conduction_spin_splitting_meV": 0, "conduction_spin_splitting_coefficient_α_eV_Å": 0}, "structure": {"cell": {"a": 14.638, "b": 4.096, "c": 6.951, "beta": 112.12}, "sites": [["Mg", "4i", 0.2504, 0, 0.2601], ["At", "4i", 0.1156, 0, 0.8123], ["Br", "4i", 0.3547, 0, 0.6687]], "relaxed_in": "r²SCAN+rVV10", "starting_structure": "a guess, made by putting other elements into another crystal's structure, with its cell estimated from like compounds, by learned potentials and a fit to DFT's volumes"}, "ground_state": {"method": "r²SCAN+rVV10", "program": "dft", "energy_above_hull_meV_per_atom": 18, "magnetic_order": "none"}, "notes_on_the_results": {"notes": ["Without the coupling, neither edge is a threefold level that lies clear of the other bands, so no split-off energy is given."]}, "run_times": {"this_property": ["r²SCAN single point, 2 runs (6 atoms): 4 s (48 k-points) and 9 s (192 k-points) on 4 vCPUs (AMD EPYC).", "r²SCAN single point with band energies, 2 runs (6 atoms, 48 k-points): 5 s (bands at 10 k-points) and 11 s (bands at 86 k-points) on 4 vCPUs (AMD EPYC).", "r²SCAN+SOC single point with band energies (6 atoms, 48 k-points, with a search for the band edges over many further k-points): 45 s on 16 vCPUs (AMD EPYC).", "Together these used 14 vCPU-minutes."]}}